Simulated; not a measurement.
{"material": "amorphous SiO₂/largely crystalline HfO₂ with an oxide layer of 50% La and 50% Na", "family": "dipole layers between amorphous silica and largely crystalline hafnia", "design": {"dopant": "Na", "codopant": "La", "share": 50}, "added_cations_1e14_per_cm2": {"La": 3.63, "Na": 3.63}, "method": "Learned potentials made this structure. NEP89 quenched the two films, and PET-MAD relaxed them, and then, with every mass set to 25 u, melted the middle of the stack at 5000 K, held it at 3200 K for 4.5 ps, cooled it to 1400 K in 9 ps and then to 100 K, and relaxed it. r²SCAN at 500 eV (PAW, Γ point, dipole correction) then relaxed it for up to 12 steps, towards 0.12 eV/Å. Atoms tagged 0 stayed where the potentials put them, and those tagged 2 moved as one body. The undoped stacks' and crystalline oxides' values were calculated beforehand in the DFT code, with the same PAW files. A threshold shift is the vacuum step of a blank, which is the same stack with a layer of HfO₂, less this stack's.", "check_against_measurements": "This method missed its check: for six elements, differences between mean shifts were 0.32 V off, where 0.25 was allowed and predicting no change gives 0.44. That supports a large change's direction, and not its size. The other quantities are unchecked. No measured shift was compared for Na.", "limits": "There is no silicon channel, gate metal or fixed charge, and the layer was put at the interface by hand. The potentials have no explicit long-range electrostatics. PET-MAD's energies favour large dipoles more than r²SCAN's do, so it probably exaggerates differences between layers. The slab's free faces can set its gap. The melt's height is fixed by an assumed volume for each oxide, which the added thickness mostly repeats.", "note": "This is one small glass. Its step scatters from glass to glass by 0.6 to 1.2 V, depending on the layer, so only the mean of many is a prediction. A state's shares are as the DFT code divides it among the atoms, and another division would give other shares.", "zero_of_the_shifts": "The blank only adds HfO₂ to HfO₂, which should shift nothing, yet its vacuum step lies 0.26 ± 0.05 V from that of the stack with no layer, for an unknown cause. So the zero of these shifts is unsure by about that much, and those from the blank were mostly more negative than the measured ones.", "threshold_shift_of_all_cells_V": {"mean": -1.167, "standard_error": 0.083, "cells": 125, "mean_from_the_stack_with_no_layer": -0.897}, "r2SCAN": {"vacuum_step_hafnia_less_silica_eV": 1.06, "slab_gap_eV": 3.113, "highest_filled_state_shares": {"O": 0.95, "Si": 0.0, "Hf": 0.05, "Na": 0.0, "La": 0.0}, "lowest_empty_state_shares": {"O": 0.68, "Si": 0.22, "Hf": 0.0, "Na": 0.09, "La": 0.01}, "threshold_shift_V": -2.076, "largest_force_left_eV_per_angstrom": 0.109, "dopants": {"La": {"effective_coordination_number": 5.55, "oxygen_bond_angstrom": 2.432, "share_of_its_oxygens_on_Si": 0.64, "share_of_its_oxygens_on_Hf": 0.55}, "Na": {"effective_coordination_number": 3.78, "oxygen_bond_angstrom": 2.374, "share_of_its_oxygens_on_Si": 0.83, "share_of_its_oxygens_on_Hf": 0.22}}, "Si_O_Si_bridges": 40, "oxygens_on_one_Si": 16, "O_O_bonds": 0}, "structure_from_the_learned_potentials": {"cell_angstrom": [10.5, 10.5, 29.0], "elements": "O Si O O O Si Si Si Si O O Si O O O O Si O O O O O O Si O Si O O O O O Si O O O O Si O O Si O O Si O Si Si O O O Si Si Si Si O Si Si O Si O O O Si Si O O O O O O O O O O Hf O O O Hf Hf Hf O O O Hf O O O O Hf Hf Hf Hf O Hf Hf O O O O O Hf Hf O O O Hf Hf Hf O O O O O O O Hf O O O O O O O Hf O O Hf Hf Hf O O Hf O O O O Hf O O O O O O Hf Na La O O O La Na O O Na O Na O La La O", "tags": "1001110111111100000110001101011101111010101110000101000111010000011100012222111221212111111121221122212122212222111211122112121221112211221122121111111111111111", "positions_angstrom": [[2.608, 3.677, 12.233], [4.524, 10.298, 5.957], [1.972, 4.996, 6.503], [4.786, 5.278, 13.027], [0.838, 0.531, 10.783], [8.474, 3.084, 12.037], [3.104, 3.962, 7.074], [9.801, 10.024, 13.948], [6.013, 1.579, 13.361], [1.004, 8.473, 10.404], [8.133, 4.471, 11.241], [1.125, 8.024, 15.131], [9.53, 2.261, 11.081], [7.208, 2.133, 12.338], [4.598, 0.019, 7.595], [3.506, 0.895, 5.294], [0.924, 6.164, 6.968], [7.426, 4.479, 6.35], [9.435, 8.549, 8.667], [3.666, 9.274, 18.006], [5.521, 0.12, 12.92], [1.912, 10.171, 6.899], [0.801, 6.593, 8.538], [9.848, 1.529, 6.302], [2.107, 9.144, 15.772], [5.068, 5.377, 14.67], [3.828, 8.836, 5.733], [0.957, 3.181, 15.042], [4.62, 3.964, 6.406], [7.188, 4.241, 17.831], [4.678, 6.321, 9.773], [10.474, 7.582, 9.506], [3.237, 8.404, 8.252], [9.772, 5.154, 14.974], [8.469, 9.952, 14.842], [3.145, 10.308, 9.956], [4.181, 3.951, 12.29], [7.57, 10.186, 7.551], [3.943, 4.433, 15.308], [2.565, 8.672, 6.777], [4.792, 2.644, 13.09], [9.697, 3.078, 6.708], [9.899, 3.508, 14.862], [2.484, 9.657, 12.402], [5.764, 7.404, 10.325], [2.15, 1.126, 6.177], [9.974, 0.565, 7.615], [9.91, 5.659, 6.585], [6.497, 2.114, 6.938], [4.741, 4.756, 9.397], [7.138, 0.727, 6.367], [9.75, 0.658, 11.099], [8.919, 4.444, 7.056], [8.658, 4.427, 8.675], [4.135, 9.626, 8.88], [8.342, 5.476, 9.972], [5.457, 8.863, 9.523], [1.914, 9.77, 10.932], [6.092, 4.233, 8.553], [0.075, 9.659, 17.988], [2.488, 2.455, 7.073], [8.942, 10.105, 8.433], [6.124, 3.7, 7.009], [1.508, 7.546, 6.294], [8.492, 1.073, 5.522], [7.165, 6.603, 9.847], [8.721, 0.14, 9.936], [9.632, 6.463, 10.382], [3.309, 4.565, 8.539], [6.03, 0.002, 5.421], [0.724, 1.404, 5.444], [4.744, 3.883, 10.743], [3.521, 2.816, 21.888], [5.271, 3.933, 22.169], [0.024, 5.343, 21.687], [5.264, 5.304, 23.638], [4.526, 1.642, 18.85], [7.264, 0.015, 19.492], [4.834, 7.771, 17.177], [7.024, 1.35, 23.279], [7.022, 0.093, 21.697], [8.776, 1.35, 19.764], [1.77, 0.054, 23.651], [8.807, 2.76, 18.212], [7.018, 8.067, 21.88], [5.428, 9.673, 20.056], [0.538, 7.106, 18.974], [1.816, 9.414, 19.914], [1.766, 8.386, 17.927], [3.624, 0.022, 19.588], [10.375, 5.322, 19.574], [3.326, 3.221, 19.516], [3.509, 5.344, 21.688], [8.185, 5.193, 16.276], [8.775, 3.932, 22.172], [8.768, 5.306, 23.639], [1.594, 4.206, 20.041], [0.417, 7.455, 16.507], [8.776, 0.054, 23.649], [5.272, 0.054, 23.652], [5.269, 9.184, 22.179], [6.824, 5.347, 19.502], [3.518, 0.092, 21.695], [3.064, 6.872, 17.386], [0.024, 2.817, 21.89], [3.515, 6.595, 23.273], [1.772, 3.934, 22.176], [0.225, 0.515, 19.539], [0.023, 0.094, 21.691], [0.017, 8.068, 21.883], [5.275, 2.497, 23.699], [1.764, 7.747, 23.702], [8.733, 4.013, 20.003], [4.924, 6.911, 15.213], [2.094, 1.477, 19.714], [3.522, 1.347, 23.279], [5.214, 4.094, 20.036], [6.559, 4.871, 15.083], [1.908, 6.814, 14.414], [1.774, 2.496, 23.706], [5.269, 7.744, 23.701], [8.207, 7.042, 16.751], [9.354, 3.303, 13.336], [7.016, 6.597, 23.268], [0.05, 1.88, 18.067], [7.014, 5.343, 21.683], [7.1, 10.451, 16.139], [8.769, 9.185, 22.175], [0.023, 1.345, 23.279], [0.001, 8.544, 14.018], [7.19, 1.34, 17.698], [9.147, 8.025, 18.226], [7.025, 2.818, 21.885], [8.765, 7.746, 23.7], [7.516, 9.324, 17.827], [3.143, 3.783, 17.712], [1.767, 9.185, 22.176], [3.517, 8.067, 21.889], [5.512, 9.335, 15.869], [8.844, 2.989, 15.98], [1.768, 5.305, 23.65], [8.772, 2.497, 23.706], [8.792, 9.271, 20.013], [0.017, 6.598, 23.273], [7.001, 9.792, 11.5], [1.8, 5.125, 16.283], [3.448, 1.416, 15.546], [9.93, 4.628, 17.728], [6.437, 1.552, 14.917], [2.364, 1.69, 13.757], [1.585, 3.128, 10.312], [0.308, 0.683, 14.289], [5.812, 6.736, 18.517], [0.051, 6.29, 13.083], [9.279, 10.262, 12.356], [1.223, 0.866, 16.458], [5.746, 7.836, 11.851], [4.345, 8.726, 13.715], [4.954, 2.688, 16.623], [8.561, 6.525, 19.467]]}, "structure_after_r2SCAN": {"cell_angstrom": [10.5, 10.5, 29.0], "elements": "O Si O O O Si Si Si Si O O Si O O O O Si O O O O O O Si O Si O O O O O Si O O O O Si O O Si O O Si O Si Si O O O Si Si Si Si O Si Si O Si O O O Si Si O O O O O O O O O O Hf O O O Hf Hf Hf O O O Hf O O O O Hf Hf Hf Hf O Hf Hf O O O O O Hf Hf O O O Hf Hf Hf O O O O O O O Hf O O O O O O O Hf O O Hf Hf Hf O O Hf O O O O Hf O O O O O O Hf Na La O O O La Na O O Na O Na O La La O", "tags": "1001110111111100000110001101011101111010101110000101000111010000011100012222111221212111111121221122212122212222111211122112121221112211221122121111111111111111", "positions_angstrom": [[2.524, 3.811, 12.148], [4.524, 10.298, 5.957], [1.972, 4.996, 6.503], [4.696, 5.427, 12.914], [0.752, 0.592, 10.659], [8.385, 3.136, 11.98], [3.104, 3.962, 7.074], [9.721, 10.164, 13.903], [5.895, 1.69, 13.28], [0.998, 8.509, 10.379], [8.057, 4.537, 11.212], [1.104, 8.184, 14.954], [9.44, 2.338, 10.985], [7.107, 2.2, 12.251], [4.598, 0.019, 7.595], [3.506, 0.895, 5.294], [0.924, 6.164, 6.968], [7.426, 4.479, 6.35], [9.435, 8.549, 8.667], [3.52, 9.486, 17.882], [5.383, 0.244, 12.837], [1.912, 10.171, 6.899], [0.801, 6.593, 8.538], [9.848, 1.529, 6.302], [2.13, 9.303, 15.515], [4.953, 5.535, 14.558], [3.828, 8.836, 5.733], [0.831, 3.348, 14.998], [4.62, 3.964, 6.406], [7.051, 4.466, 17.689], [4.694, 6.351, 9.726], [10.479, 7.592, 9.506], [3.237, 8.404, 8.252], [9.625, 5.305, 14.794], [8.378, 10.091, 14.777], [3.106, 10.326, 9.903], [4.096, 4.071, 12.235], [7.57, 10.186, 7.551], [3.813, 4.583, 15.16], [2.565, 8.672, 6.777], [4.699, 2.78, 13.056], [9.697, 3.078, 6.708], [9.774, 3.662, 14.778], [2.375, 9.818, 12.36], [5.771, 7.434, 10.305], [2.15, 1.126, 6.177], [9.974, 0.565, 7.615], [9.91, 5.659, 6.585], [6.497, 2.114, 6.938], [4.737, 4.779, 9.387], [7.138, 0.727, 6.367], [9.677, 0.738, 11.04], [8.919, 4.444, 7.056], [8.658, 4.427, 8.675], [4.135, 9.626, 8.88], [8.322, 5.514, 9.949], [5.459, 8.882, 9.49], [1.85, 9.858, 10.879], [6.092, 4.233, 8.553], [-0.055, 9.863, 17.811], [2.488, 2.455, 7.073], [8.942, 10.105, 8.433], [6.124, 3.7, 7.009], [1.508, 7.546, 6.294], [8.492, 1.073, 5.522], [7.176, 6.657, 9.782], [8.657, 0.164, 9.904], [9.632, 6.473, 10.371], [3.309, 4.565, 8.539], [6.03, 0.002, 5.421], [0.724, 1.404, 5.444], [4.735, 3.924, 10.728], [3.362, 3.083, 21.749], [5.112, 4.2, 22.03], [-0.135, 5.61, 21.548], [5.105, 5.57, 23.499], [4.39, 1.876, 18.75], [7.092, 0.261, 19.369], [4.692, 7.98, 17.082], [6.865, 1.616, 23.14], [6.862, 0.36, 21.558], [8.607, 1.595, 19.64], [1.611, 0.32, 23.512], [8.652, 2.971, 18.089], [6.859, 8.334, 21.741], [5.268, 9.908, 19.92], [0.383, 7.324, 18.828], [1.652, 9.642, 19.769], [1.631, 8.579, 17.812], [3.466, 0.257, 19.457], [10.222, 5.551, 19.445], [3.168, 3.451, 19.394], [3.35, 5.61, 21.549], [8.084, 5.423, 16.158], [8.616, 4.198, 22.033], [8.609, 5.573, 23.5], [1.436, 4.451, 19.886], [0.4, 7.637, 16.329], [8.617, 0.321, 23.51], [5.112, 0.321, 23.513], [5.11, 9.451, 22.04], [6.683, 5.559, 19.382], [3.359, 0.359, 21.556], [2.944, 7.069, 17.297], [-0.136, 3.083, 21.751], [3.356, 6.862, 23.134], [1.612, 4.201, 22.037], [0.051, 0.721, 19.402], [-0.136, 0.361, 21.552], [-0.142, 8.335, 21.744], [5.116, 2.763, 23.56], [1.604, 8.014, 23.564], [8.574, 4.263, 19.862], [4.794, 7.054, 15.135], [1.929, 1.701, 19.566], [3.363, 1.614, 23.14], [5.066, 4.337, 19.894], [6.439, 5.038, 14.98], [1.855, 6.965, 14.22], [1.615, 2.763, 23.567], [5.11, 8.011, 23.562], [8.114, 7.279, 16.59], [9.291, 3.322, 13.258], [6.857, 6.864, 23.129], [-0.113, 2.089, 17.94], [6.855, 5.609, 21.544], [6.977, 10.609, 16.034], [8.61, 9.451, 22.036], [-0.136, 1.612, 23.14], [-0.078, 8.689, 13.896], [7.023, 1.536, 17.569], [8.983, 8.259, 18.124], [6.866, 3.084, 21.746], [8.606, 8.013, 23.561], [7.33, 9.515, 17.733], [3.054, 4.025, 17.594], [1.608, 9.451, 22.037], [3.358, 8.334, 21.75], [5.395, 9.496, 15.734], [8.697, 3.172, 15.879], [1.609, 5.571, 23.51], [8.613, 2.764, 23.567], [8.671, 9.548, 19.866], [-0.142, 6.865, 23.134], [6.965, 9.833, 11.592], [1.698, 5.319, 16.18], [3.364, 1.624, 15.527], [9.783, 4.86, 17.583], [6.339, 1.697, 14.826], [2.287, 1.864, 13.76], [1.283, 3.191, 10.433], [0.219, 0.827, 14.243], [5.683, 6.95, 18.394], [-0.047, 6.45, 12.993], [9.2, 10.394, 12.314], [1.116, 1.08, 16.389], [5.754, 7.879, 11.818], [4.183, 8.86, 13.689], [4.91, 2.931, 16.565], [8.409, 6.771, 19.34]]}, "run_times": ["melt and quench of 2 cells with the learned potential PET-MAD, 64 runs (160 atoms): 2,275 to 6,032 s each on 4 vCPUs (AMD EPYC, Intel Xeon).", "r²SCAN relaxation, 125 runs (160 atoms): 146 to 963 s each on 16 vCPUs (AMD EPYC, Intel Xeon).", "HSE06 single point, 4 runs (160 atoms): 442 to 851 s each on 16 vCPUs (AMD EPYC, Intel Xeon)."]}